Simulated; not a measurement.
{"formula": "Ag3MnF8", "space_group": "C222", "property": "Bader charges", "method": {"name": "r²SCAN+U (U = 1.7 eV on Mn), with Bader's analysis of the density", "program": "our DFT code", "known_error": "In our tests on over 100 crystals, our DFT code's and VASP's mean charges of an element differed by 0.01 e in the median, and by about 0.3 e at most, in perchlorates, where our DFT code's match a calculation with all the electrons."}, "notes": ["A Bader charge is not an oxidation state: in a salt it's usually smaller, and in an alloy it also counts how the atoms share the space.", "Our own script averages the atoms' charges, and gives any maximum of the density on a bond between two like atoms of a non-metal or metalloid to those atoms.", "Electrons between the atoms, as in an electride, count as an atom's unless the density has a maximum there.", "The remaining notes are on the crystal's structure and ground state.", "r²SCAN+U can choose the wrong magnetic order, or give one to a crystal that really has none."], "caution": "The crystal's structure or ground state is in some doubt; see the notes after the results.", "values": {"mean_charges_e": {"Ag": 0.99, "Mn": 2.25, "F": -0.65}, "mean_basin_volumes_Å3": {"Ag": 19.7, "Mn": 6.2, "F": 14.9}}, "structure": {"cell": {"a": 5.555, "b": 10.588, "c": 6.802}, "sites": [["Ag", "2a", 0, 0, 0], ["Ag", "4k", 0.25, 0.25, 0.7555], ["Mn", "2d", 0, 0, 0.5], ["F", "4g", 0, 0.2033, 0], ["F", "4h", 0, 0.174, 0.5], ["F", "8l", 0.2271, 0.0059, 0.6901]], "relaxed_in": "r²SCAN+U (U = 1.7 eV on Mn)", "starting_structure": "a calculated one from the Alexandria database"}, "ground_state": {"method": "r²SCAN+U", "program": "our DFT code", "energy_above_hull_meV_per_atom": 75, "magnetic_order": "ferrimagnetic"}, "notes_on_the_results": {"notes": ["The basins leave out 8% of the cell, where the density is under 0.001 electrons per bohr³.", "The remaining notes are on the crystal's structure and ground state.", "The crystal lies 75 meV per atom above another structure of this formula, one built by analogy with a form of Cd₃MnF₈, in space group R-3.", "The crystal comes out as a metal with its U, which suits insulators: a U favours moments, and an order of charges or orbitals that would open a gap can be missed."]}, "run_times": {"this_property": ["Our DFT code, r²SCAN+U single point with Bader charges (12 atoms, 480 k-points, spin-polarised): 50 s on 16 vCPUs (AMD EPYC)."]}}